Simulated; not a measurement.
{"material": "amorphous Hf₀.₇La₀.₃O₁.₅₉N₀.₁₈ on 4H-SiC", "family": "amorphous insulators on GaN and silicon carbide", "design": {"channel": "4H-SiC", "host": "Hf", "guest": "La", "share": 0.3, "nitrogen": 0.1}, "what": "one periodic stack of amorphous Hf₀.₇La₀.₃O₁.₅₉N₀.₁₈ and 4H-SiC(0001), with two interfaces", "formula": "Hf23La10C120H24N6O64Si120", "method": "Quenched from the melt with the learned potential PET-MAD, and partly relaxed in r²SCAN with the channel's inner planes held. The barriers use this stack's line-up, HSE06 edges for the channel, and dielectric-dependent PBE0 edges for the vibrating glass. The channel is two mirrored halves, whose backs are capped with hydrogen and face each other across a gap.", "check_against_measurements": {"summary": "Barriers for holes were compared with 18 photoemission values from three groups, mostly of simple oxides on GaN. A change of insulator within one group's values was 0.63 eV off, against 1.03 eV for predicting no change, but among the metal oxides alone it was hardly better than predicting no change. Barriers for electrons failed the same check (1.6 eV off, no better than no change), and oxynitrides, the interface's own dipole and the other properties are unchecked.", "properties": {"barrier for holes": {"bar": "missed, with an error in a change of 0.63 eV, where 0.5 was allowed and predicting no change gives 1.03", "least_change_taken_as_resolved": "0.65 eV"}}, "failed": {"barrier for electrons": "an error in a change of 1.63 eV, against a bar of 0.50 and 1.60 for predicting no change"}}, "known_limit": "Against 12 measured cases on GaN and SiC, ten of this method's conduction edges were within about 0.8 eV, as often high as low. MgO's was about 3 eV too low, and that of an oxide of Al and Ti 1.5 eV too high. So a change in the barrier for electrons between insulators was no better than predicting none.", "caveats": ["By our own rule, a cell is partly crystallised if its cations' strongest Bragg peak is over half a perfect crystal's. Glassy ones have 0.15 to 0.4 of it, and some lie between.", "The hybrid's gaps of these glasses can miss those of real films by about 2 eV either way. Silica's is 9.9 eV against a measured 8.9 (Afanas'ev and Stesmans, 2000), and MgO's barriers on GaN are 2.3 eV for holes and 0.1 for electrons, against a measured 1.2 and 2.8 (Supardan and colleagues, 2019)."], "against_photoemission": "This very pair wasn't compared. In the check's HfO₂ on 4H-SiC, the insulator's conduction edge over the channel's valence edge is 0.23 eV above one group's measured value, and the barrier for holes is 0.57 eV above one group's measured value. Nitrogen moves the valence edge, and this design may miss by another amount.", "quench_ps": 13.8, "partly_crystallised": false, "strongest_bragg_peak_of_the_cations": 0.255, "barriers_ev": {"electrons": 0.095, "holes": 1.862}, "r2scan_gap_at_one_k_point_ev": 2.551, "largest_force_left_ev_angstrom": 0.053, "structure_from_learned_potential": {"lattice_angstrom": [[9.228, 5.328, 0.0], [-9.228, 5.328, 0.0], [0.0, 0.0, 44.942]], "sites_fractional": [["Si", 0.0026, 0.5009, 0.6126], ["Si", 0.1705, 0.8398, 0.611], ["Si", 0.0009, 0.0036, 0.6087], ["Si", 0.1676, 0.3336, 0.6104], ["Si", 0.3403, 0.6691, 0.61], ["Si", 0.3356, 0.1722, 0.6089], ["Si", 0.506, 0.506, 0.6092], ["Si", 0.6703, 0.8363, 0.6096], ["Si", 0.4998, 0.0048, 0.6106], ["Si", 0.669, 0.3375, 0.6108], ["Si", 0.8363, 0.6684, 0.6093], ["Si", 0.8358, 0.1697, 0.6092], ["C", 0.1694, 0.6702, 0.5981], ["C", 0.3344, 0.0033, 0.5962], ["C", 0.1683, 0.1685, 0.5954], ["C", 0.3356, 0.5011, 0.5958], ["C", 0.5034, 0.8389, 0.5963], ["C", 0.5034, 0.3368, 0.5958], ["C", 0.672, 0.6712, 0.5955], ["C", 0.835, 0.0035, 0.5953], ["C", 0.6674, 0.1694, 0.5968], ["C", 0.837, 0.502, 0.5965], ["C", 0.0032, 0.8356, 0.5961], ["C", 0.0018, 0.3367, 0.596], ["Si", 0.1666, 0.667, 0.5548], ["Si", 0.3332, 0.0, 0.5539], ["Si", 0.1669, 0.1672, 0.5536], ["Si", 0.3334, 0.5, 0.554], ["Si", 0.5005, 0.8345, 0.5541], ["Si", 0.5007, 0.3339, 0.5538], ["Si", 0.6676, 0.6674, 0.5536], ["Si", 0.8335, 0.0007, 0.5536], ["Si", 0.6666, 0.1671, 0.5541], ["Si", 0.8341, 0.5, 0.5542], ["Si", 0.0007, 0.8334, 0.5538], ["Si", 0.0003, 0.3343, 0.5541], ["C", 0.1667, 0.5, 0.5399], ["C", 0.3333, 0.8333, 0.5399], ["C", 0.1667, 1.0, 0.5399], ["C", 0.3333, 0.3333, 0.5399], ["C", 0.5, 0.6667, 0.5399], ["C", 0.5, 0.1667, 0.5399], ["C", 0.6667, 0.5, 0.5399], ["C", 0.8333, 0.8333, 0.5399], ["C", 0.6667, 1.0, 0.5399], ["C", 0.8333, 0.3333, 0.5399], ["C", 0.0, 0.6667, 0.5399], ["C", 0.0, 0.1667, 0.5399], ["Si", 0.1667, 0.5, 0.4977], ["Si", 0.3333, 0.8333, 0.4977], ["Si", 0.1667, 1.0, 0.4977], ["Si", 0.3333, 0.3333, 0.4977], ["Si", 0.5, 0.6667, 0.4977], ["Si", 0.5, 0.1667, 0.4977], ["Si", 0.6667, 0.5, 0.4977], ["Si", 0.8333, 0.8333, 0.4977], ["Si", 0.6667, 1.0, 0.4977], ["Si", 0.8333, 0.3333, 0.4977], ["Si", 0.0, 0.6667, 0.4977], ["Si", 0.0, 0.1667, 0.4977], ["C", 0.1667, 0.6667, 0.4837], ["C", 0.3333, 0.0, 0.4837], ["C", 0.1667, 0.1667, 0.4837], ["C", 0.3333, 0.5, 0.4837], ["C", 0.5, 0.8333, 0.4837], ["C", 0.5, 0.3333, 0.4837], ["C", 0.6667, 0.6667, 0.4837], ["C", 0.8333, 0.0, 0.4837], ["C", 0.6667, 0.1667, 0.4837], ["C", 0.8333, 0.5, 0.4837], ["C", 0.0, 0.8333, 0.4837], ["C", 0.0, 0.3333, 0.4837], ["Si", 0.1667, 0.6667, 0.4417], ["Si", 0.3333, 0.0, 0.4417], ["Si", 0.1667, 0.1667, 0.4417], ["Si", 0.3333, 0.5, 0.4417], ["Si", 0.5, 0.8333, 0.4417], ["Si", 0.5, 0.3333, 0.4417], ["Si", 0.6667, 0.6667, 0.4417], ["Si", 0.8333, 0.0, 0.4417], ["Si", 0.6667, 0.1667, 0.4417], ["Si", 0.8333, 0.5, 0.4417], ["Si", 0.0, 0.8333, 0.4417], ["Si", 0.0, 0.3333, 0.4417], ["C", 1.0, 0.5, 0.4278], ["C", 0.1667, 0.8333, 0.4278], ["C", 0.0, 0.0, 0.4278], ["C", 0.1667, 0.3333, 0.4278], ["C", 0.3333, 0.6667, 0.4278], ["C", 0.3333, 0.1667, 0.4278], ["C", 0.5, 0.5, 0.4278], ["C", 0.6667, 0.8333, 0.4278], ["C", 0.5, 1.0, 0.4278], ["C", 0.6667, 0.3333, 0.4278], ["C", 0.8333, 0.6667, 0.4278], ["C", 0.8333, 0.1667, 0.4278], ["Si", 1.0, 0.5, 0.3857], ["Si", 0.1667, 0.8333, 0.3857], ["Si", 0.0, 0.0, 0.3857], ["Si", 0.1667, 0.3333, 0.3857], ["Si", 0.3333, 0.6667, 0.3857], ["Si", 0.3333, 0.1667, 0.3857], ["Si", 0.5, 0.5, 0.3857], ["Si", 0.6667, 0.8333, 0.3857], ["Si", 0.5, 1.0, 0.3857], ["Si", 0.6667, 0.3333, 0.3857], ["Si", 0.8333, 0.6667, 0.3857], ["Si", 0.8333, 0.1667, 0.3857], ["C", 0.1667, 0.6667, 0.3716], ["C", 0.3333, 0.0, 0.3716], ["C", 0.1667, 0.1667, 0.3716], ["C", 0.3333, 0.5, 0.3716], ["C", 0.5, 0.8333, 0.3716], ["C", 0.5, 0.3333, 0.3716], ["C", 0.6667, 0.6667, 0.3716], ["C", 0.8333, 0.0, 0.3716], ["C", 0.6667, 0.1667, 0.3716], ["C", 0.8333, 0.5, 0.3716], ["C", 0.0, 0.8333, 0.3716], ["C", 0.0, 0.3333, 0.3716], ["H", 0.1667, 0.6667, 0.3478], ["H", 0.3333, 0.0, 0.3478], ["H", 0.1667, 0.1667, 0.3478], ["H", 0.3333, 0.5, 0.3478], ["H", 0.5, 0.8333, 0.3478], ["H", 0.5, 0.3333, 0.3478], ["H", 0.6667, 0.6667, 0.3478], ["H", 0.8333, 0.0, 0.3478], ["H", 0.6667, 0.1667, 0.3478], ["H", 0.8333, 0.5, 0.3478], ["H", 0.0, 0.8333, 0.3478], ["H", 0.0, 0.3333, 0.3478], ["Si", 0.995, 0.4972, 0.9999], ["Si", 0.1637, 0.8358, 0.9977], ["Si", 0.9995, 0.004, 0.0011], ["Si", 0.1661, 0.3395, 0.9997], ["Si", 0.3315, 0.669, 0.9996], ["Si", 0.3313, 0.1715, 0.002], ["Si", 0.4981, 0.4991, 0.0006], ["Si", 0.6637, 0.8345, 0.9992], ["Si", 0.4987, 0.9988, 0.0003], ["Si", 0.6571, 0.3259, 0.999], ["Si", 0.833, 0.6654, 0.9996], ["Si", 0.8316, 0.1674, 0.9996], ["C", 0.1634, 0.6679, 0.0128], ["C", 0.3314, 0.0013, 0.0132], ["C", 0.1645, 0.171, 0.0144], ["C", 0.3323, 0.503, 0.0137], ["C", 0.4974, 0.8328, 0.0141], ["C", 0.4983, 0.3341, 0.015], ["C", 0.6664, 0.6679, 0.0136], ["C", 0.8315, 0.0004, 0.0138], ["C", 0.6648, 0.1652, 0.0139], ["C", 0.8276, 0.4959, 0.0131], ["C", 0.9987, 0.8351, 0.0132], ["C", 0.9983, 0.3334, 0.0139], ["Si", 0.1662, 0.6672, 0.0554], ["Si", 0.3329, 0.9998, 0.0557], ["Si", 0.1661, 0.1677, 0.0564], ["Si", 0.333, 0.5007, 0.0559], ["Si", 0.4996, 0.8331, 0.056], ["Si", 0.5003, 0.3337, 0.0564], ["Si", 0.6669, 0.6671, 0.0557], ["Si", 0.8328, 0.9999, 0.0559], ["Si", 0.6665, 0.1665, 0.0559], ["Si", 0.8319, 0.4989, 0.0556], ["Si", 0.9998, 0.8335, 0.0557], ["Si", 0.9997, 0.3332, 0.0559], ["C", 0.1667, 0.5, 0.0699], ["C", 0.3333, 0.8333, 0.0699], ["C", 0.1667, 1.0, 0.0699], ["C", 0.3333, 0.3333, 0.0699], ["C", 0.5, 0.6667, 0.0699], ["C", 0.5, 0.1667, 0.0699], ["C", 0.6667, 0.5, 0.0699], ["C", 0.8333, 0.8333, 0.0699], ["C", 0.6667, 1.0, 0.0699], ["C", 0.8333, 0.3333, 0.0699], ["C", 0.0, 0.6667, 0.0699], ["C", 0.0, 0.1667, 0.0699], ["Si", 0.1667, 0.5, 0.112], ["Si", 0.3333, 0.8333, 0.112], ["Si", 0.1667, 1.0, 0.112], ["Si", 0.3333, 0.3333, 0.112], ["Si", 0.5, 0.6667, 0.112], ["Si", 0.5, 0.1667, 0.112], ["Si", 0.6667, 0.5, 0.112], ["Si", 0.8333, 0.8333, 0.112], ["Si", 0.6667, 1.0, 0.112], ["Si", 0.8333, 0.3333, 0.112], ["Si", 0.0, 0.6667, 0.112], ["Si", 0.0, 0.1667, 0.112], ["C", 0.1667, 0.6667, 0.1261], ["C", 0.3333, 0.0, 0.1261], ["C", 0.1667, 0.1667, 0.1261], ["C", 0.3333, 0.5, 0.1261], ["C", 0.5, 0.8333, 0.1261], ["C", 0.5, 0.3333, 0.1261], ["C", 0.6667, 0.6667, 0.1261], ["C", 0.8333, 0.0, 0.1261], ["C", 0.6667, 0.1667, 0.1261], ["C", 0.8333, 0.5, 0.1261], ["C", 0.0, 0.8333, 0.1261], ["C", 0.0, 0.3333, 0.1261], ["Si", 0.1667, 0.6667, 0.1681], ["Si", 0.3333, 0.0, 0.1681], ["Si", 0.1667, 0.1667, 0.1681], ["Si", 0.3333, 0.5, 0.1681], ["Si", 0.5, 0.8333, 0.1681], ["Si", 0.5, 0.3333, 0.1681], ["Si", 0.6667, 0.6667, 0.1681], ["Si", 0.8333, 0.0, 0.1681], ["Si", 0.6667, 0.1667, 0.1681], ["Si", 0.8333, 0.5, 0.1681], ["Si", 0.0, 0.8333, 0.1681], ["Si", 0.0, 0.3333, 0.1681], ["C", 1.0, 0.5, 0.182], ["C", 0.1667, 0.8333, 0.182], ["C", 0.0, 0.0, 0.182], ["C", 0.1667, 0.3333, 0.182], ["C", 0.3333, 0.6667, 0.182], ["C", 0.3333, 0.1667, 0.182], ["C", 0.5, 0.5, 0.182], ["C", 0.6667, 0.8333, 0.182], ["C", 0.5, 1.0, 0.182], ["C", 0.6667, 0.3333, 0.182], ["C", 0.8333, 0.6667, 0.182], ["C", 0.8333, 0.1667, 0.182], ["Si", 1.0, 0.5, 0.2241], ["Si", 0.1667, 0.8333, 0.2241], ["Si", 0.0, 0.0, 0.2241], ["Si", 0.1667, 0.3333, 0.2241], ["Si", 0.3333, 0.6667, 0.2241], ["Si", 0.3333, 0.1667, 0.2241], ["Si", 0.5, 0.5, 0.2241], ["Si", 0.6667, 0.8333, 0.2241], ["Si", 0.5, 1.0, 0.2241], ["Si", 0.6667, 0.3333, 0.2241], ["Si", 0.8333, 0.6667, 0.2241], ["Si", 0.8333, 0.1667, 0.2241], ["C", 0.1667, 0.6667, 0.2381], ["C", 0.3333, 0.0, 0.2381], ["C", 0.1667, 0.1667, 0.2381], ["C", 0.3333, 0.5, 0.2381], ["C", 0.5, 0.8333, 0.2381], ["C", 0.5, 0.3333, 0.2381], ["C", 0.6667, 0.6667, 0.2381], ["C", 0.8333, 0.0, 0.2381], ["C", 0.6667, 0.1667, 0.2381], ["C", 0.8333, 0.5, 0.2381], ["C", 0.0, 0.8333, 0.2381], ["C", 0.0, 0.3333, 0.2381], ["H", 0.1667, 0.6667, 0.2619], ["H", 0.3333, 0.0, 0.2619], ["H", 0.1667, 0.1667, 0.2619], ["H", 0.3333, 0.5, 0.2619], ["H", 0.5, 0.8333, 0.2619], ["H", 0.5, 0.3333, 0.2619], ["H", 0.6667, 0.6667, 0.2619], ["H", 0.8333, 0.0, 0.2619], ["H", 0.6667, 0.1667, 0.2619], ["H", 0.8333, 0.5, 0.2619], ["H", 0.0, 0.8333, 0.2619], ["H", 0.0, 0.3333, 0.2619], ["O", 0.3561, 0.6742, 0.646], ["O", 0.0397, 0.9237, 0.7534], ["N", 0.0059, 0.1434, 0.9071], ["Hf", 0.6579, 0.6515, 0.9405], ["La", 0.365, 0.3815, 0.6777], ["Hf", 0.9854, 0.8468, 0.6727], ["La", 0.5871, 0.0921, 0.872], ["O", 0.351, 0.4778, 0.7857], ["O", 0.9473, 0.5572, 0.8408], ["O", 0.452, 0.5082, 0.7285], ["O", 0.6427, 0.5243, 0.8132], ["O", 0.1357, 0.349, 0.8425], ["O", 0.5473, 0.6922, 0.9095], ["O", 0.3109, 0.6938, 0.9044], ["O", 0.445, 0.2194, 0.7062], ["O", 0.0332, 0.6468, 0.9155], ["Hf", 0.665, 0.6861, 0.7218], ["Hf", 0.7174, 0.0136, 0.8011], ["O", 0.9914, 0.4851, 0.9637], ["O", 0.3289, 0.6738, 0.9623], ["O", 0.2812, 0.6744, 0.7416], ["Hf", 0.9725, 0.2484, 0.8729], ["O", 0.8351, 0.6603, 0.963], ["Hf", 0.0563, 0.7831, 0.8382], ["O", 0.0977, 0.4345, 0.8972], ["Hf", 0.3567, 0.0557, 0.6783], ["La", 0.6671, 0.9833, 0.6781], ["O", 0.739, 0.8401, 0.8166], ["Hf", 0.0045, 0.3188, 0.6724], ["O", 0.8426, 0.3569, 0.7055], ["La", 0.0927, 0.7376, 0.7488], ["O", 0.8556, 0.8652, 0.7043], ["O", 0.9027, 0.0587, 0.7752], ["O", 0.5013, 0.4961, 0.9644], ["Hf", 0.4715, 0.8774, 0.7453], ["O", 0.1533, 0.0206, 0.6966], ["La", 0.4861, 0.3205, 0.7523], ["O", 0.1751, 0.4451, 0.7022], ["O", 0.7067, 0.5681, 0.9042], ["La", 0.2243, 0.6787, 0.6815], ["O", 0.667, 0.0741, 0.7554], ["O", 0.2183, 0.0446, 0.9181], ["Hf", 0.2481, 0.4692, 0.7452], ["O", 0.0038, 0.6888, 0.6985], ["La", 0.7204, 0.7475, 0.8728], ["Hf", 0.8982, 0.8573, 0.7877], ["Hf", 0.8477, 0.2683, 0.7439], ["O", 0.6753, 0.8403, 0.6457], ["O", 0.9194, 0.1603, 0.7109], ["Hf", 0.1501, 0.5633, 0.9318], ["O", 0.8084, 0.2767, 0.884], ["O", 0.6282, 0.2966, 0.9631], ["O", 0.4908, 0.0153, 0.6479], ["O", 0.8513, 0.8414, 0.9207], ["Hf", 0.4848, 0.8274, 0.9298], ["O", 0.6768, 0.3492, 0.6474], ["O", 0.6749, 0.972, 0.9041], ["O", 0.3416, 0.1774, 0.6457], ["O", 0.0562, 0.9637, 0.8181], ["La", 0.1495, 0.2214, 0.8035], ["O", 0.2046, 0.2454, 0.7445], ["O", 0.0096, 0.0251, 0.9634], ["N", 0.9976, 0.4922, 0.6517], ["Hf", 0.4314, 0.1124, 0.9362], ["Hf", 0.8175, 0.491, 0.6762], ["O", 0.8485, 0.6689, 0.647], ["O", 0.1575, 0.8423, 0.9616], ["O", 0.3585, 0.1886, 0.7966], ["Hf", 0.8119, 0.5008, 0.8063], ["O", 0.6955, 0.5312, 0.7055], ["O", 0.4824, 0.6509, 0.843], ["O", 0.3266, 0.1843, 0.9655], ["Hf", 0.1591, 0.1831, 0.9373], ["Hf", 0.5411, 0.6412, 0.8023], ["O", 0.8357, 0.1178, 0.8371], ["O", 0.8352, 0.1677, 0.6464], ["O", 0.5204, 0.5151, 0.6449], ["O", 0.3983, 0.9238, 0.7048], ["O", 0.8318, 0.1621, 0.9633], ["La", 0.7878, 0.4197, 0.9216], ["O", 0.1713, 0.3481, 0.9626], ["O", 0.995, 0.8209, 0.8767], ["O", 0.3275, 0.9293, 0.7651], ["Hf", 0.3689, 0.0096, 0.8057], ["O", 0.9918, 0.9907, 0.6448], ["N", 0.9529, 0.6972, 0.7921], ["La", 0.2529, 0.6049, 0.8574], ["O", 0.4249, 0.9605, 0.9093], ["O", 0.1753, 0.8582, 0.6494], ["Hf", 0.037, 0.0687, 0.7264], ["O", 0.5272, 0.8202, 0.7849], ["O", 0.5741, 0.0797, 0.8157], ["Hf", 0.0398, 0.8341, 0.9221], ["O", 0.5672, 0.8046, 0.7163], ["O", 0.4936, 0.9908, 0.9635], ["O", 0.0425, 0.3804, 0.7625], ["N", 0.6579, 0.8367, 0.9611], ["O", 0.5494, 0.2419, 0.9047], ["N", 0.1579, 0.3202, 0.648], ["Hf", 0.826, 0.0143, 0.9345], ["O", 0.7049, 0.7037, 0.7643], ["O", 0.7612, 0.3696, 0.7697], ["N", 0.266, 0.8498, 0.8361]]}, "structure_after_r2scan": {"lattice_angstrom": [[9.228, 5.328, 0.0], [-9.228, 5.328, 0.0], [0.0, 0.0, 44.942]], "sites_fractional": [["Si", 0.0019, 0.4974, 0.6125], ["Si", 0.17, 0.8371, 0.6109], ["Si", 0.0002, 0.0004, 0.6089], ["Si", 0.1676, 0.331, 0.6102], ["Si", 0.3401, 0.6672, 0.6098], ["Si", 0.3353, 0.1692, 0.6088], ["Si", 0.5049, 0.5033, 0.6091], ["Si", 0.6697, 0.8337, 0.6094], ["Si", 0.4998, 0.0024, 0.6105], ["Si", 0.6683, 0.335, 0.6105], ["Si", 0.8355, 0.6656, 0.6093], ["Si", 0.8348, 0.1664, 0.6091], ["C", 0.1689, 0.6679, 0.5981], ["C", 0.3342, 0.001, 0.5961], ["C", 0.1679, 0.1657, 0.5954], ["C", 0.3353, 0.4995, 0.5957], ["C", 0.5031, 0.8368, 0.5961], ["C", 0.5027, 0.3345, 0.5957], ["C", 0.6713, 0.6687, 0.5954], ["C", 0.8348, 0.0011, 0.5953], ["C", 0.6673, 0.1675, 0.5967], ["C", 0.8365, 0.4998, 0.5965], ["C", 0.0024, 0.833, 0.5961], ["C", 0.0012, 0.3337, 0.596], ["Si", 0.1664, 0.6666, 0.5547], ["Si", 0.3332, 0.9997, 0.5538], ["Si", 0.1668, 0.1666, 0.5537], ["Si", 0.3333, 0.4996, 0.5539], ["Si", 0.5006, 0.8342, 0.554], ["Si", 0.5005, 0.3335, 0.5538], ["Si", 0.6676, 0.667, 0.5536], ["Si", 0.8335, 0.0003, 0.5536], ["Si", 0.6665, 0.1667, 0.5541], ["Si", 0.834, 0.4997, 0.5542], ["Si", 0.0006, 0.833, 0.5539], ["Si", 0.0002, 0.3337, 0.5541], ["C", 0.1667, 0.5, 0.5399], ["C", 0.3333, 0.8333, 0.5399], ["C", 0.1667, 1.0, 0.5399], ["C", 0.3333, 0.3333, 0.5399], ["C", 0.5, 0.6667, 0.5399], ["C", 0.5, 0.1667, 0.5399], ["C", 0.6667, 0.5, 0.5399], ["C", 0.8333, 0.8333, 0.5399], ["C", 0.6667, 1.0, 0.5399], ["C", 0.8333, 0.3333, 0.5399], ["C", 0.0, 0.6667, 0.5399], ["C", 0.0, 0.1667, 0.5399], ["Si", 0.1667, 0.5, 0.4977], ["Si", 0.3333, 0.8333, 0.4977], ["Si", 0.1667, 1.0, 0.4977], ["Si", 0.3333, 0.3333, 0.4977], ["Si", 0.5, 0.6667, 0.4977], ["Si", 0.5, 0.1667, 0.4977], ["Si", 0.6667, 0.5, 0.4977], ["Si", 0.8333, 0.8333, 0.4977], ["Si", 0.6667, 1.0, 0.4977], ["Si", 0.8333, 0.3333, 0.4977], ["Si", 0.0, 0.6667, 0.4977], ["Si", 0.0, 0.1667, 0.4977], ["C", 0.1667, 0.6667, 0.4837], ["C", 0.3333, 0.0, 0.4837], ["C", 0.1667, 0.1667, 0.4837], ["C", 0.3333, 0.5, 0.4837], ["C", 0.5, 0.8333, 0.4837], ["C", 0.5, 0.3333, 0.4837], ["C", 0.6667, 0.6667, 0.4837], ["C", 0.8333, 0.0, 0.4837], ["C", 0.6667, 0.1667, 0.4837], ["C", 0.8333, 0.5, 0.4837], ["C", 0.0, 0.8333, 0.4837], ["C", 0.0, 0.3333, 0.4837], ["Si", 0.1667, 0.6667, 0.4417], ["Si", 0.3333, 0.0, 0.4417], ["Si", 0.1667, 0.1667, 0.4417], ["Si", 0.3333, 0.5, 0.4417], ["Si", 0.5, 0.8333, 0.4417], ["Si", 0.5, 0.3333, 0.4417], ["Si", 0.6667, 0.6667, 0.4417], ["Si", 0.8333, 0.0, 0.4417], ["Si", 0.6667, 0.1667, 0.4417], ["Si", 0.8333, 0.5, 0.4417], ["Si", 0.0, 0.8333, 0.4417], ["Si", 0.0, 0.3333, 0.4417], ["C", 1.0, 0.5, 0.4278], ["C", 0.1667, 0.8333, 0.4278], ["C", 0.0, 0.0, 0.4278], ["C", 0.1667, 0.3333, 0.4278], ["C", 0.3333, 0.6667, 0.4278], ["C", 0.3333, 0.1667, 0.4278], ["C", 0.5, 0.5, 0.4278], ["C", 0.6667, 0.8333, 0.4278], ["C", 0.5, 1.0, 0.4278], ["C", 0.6667, 0.3333, 0.4278], ["C", 0.8333, 0.6667, 0.4278], ["C", 0.8333, 0.1667, 0.4278], ["Si", 1.0, 0.5, 0.3857], ["Si", 0.1667, 0.8333, 0.3857], ["Si", 0.0, 0.0, 0.3857], ["Si", 0.1667, 0.3333, 0.3857], ["Si", 0.3333, 0.6667, 0.3857], ["Si", 0.3333, 0.1667, 0.3857], ["Si", 0.5, 0.5, 0.3857], ["Si", 0.6667, 0.8333, 0.3857], ["Si", 0.5, 1.0, 0.3857], ["Si", 0.6667, 0.3333, 0.3857], ["Si", 0.8333, 0.6667, 0.3857], ["Si", 0.8333, 0.1667, 0.3857], ["C", 0.1667, 0.6667, 0.3716], ["C", 0.3333, 0.0, 0.3716], ["C", 0.1667, 0.1667, 0.3716], ["C", 0.3333, 0.5, 0.3716], ["C", 0.5, 0.8333, 0.3716], ["C", 0.5, 0.3333, 0.3716], ["C", 0.6667, 0.6667, 0.3716], ["C", 0.8333, 0.0, 0.3716], ["C", 0.6667, 0.1667, 0.3716], ["C", 0.8333, 0.5, 0.3716], ["C", 0.0, 0.8333, 0.3716], ["C", 0.0, 0.3333, 0.3716], ["H", 0.1667, 0.6667, 0.3478], ["H", 0.3333, 0.0, 0.3478], ["H", 0.1667, 0.1667, 0.3478], ["H", 0.3333, 0.5, 0.3478], ["H", 0.5, 0.8333, 0.3478], ["H", 0.5, 0.3333, 0.3478], ["H", 0.6667, 0.6667, 0.3478], ["H", 0.8333, 0.0, 0.3478], ["H", 0.6667, 0.1667, 0.3478], ["H", 0.8333, 0.5, 0.3478], ["H", 0.0, 0.8333, 0.3478], ["H", 0.0, 0.3333, 0.3478], ["Si", 0.9927, 0.4941, 0.0006], ["Si", 0.1657, 0.836, 0.9984], ["Si", 0.9971, 0.0011, 0.0009], ["Si", 0.1642, 0.3361, 0.9991], ["Si", 0.3288, 0.6657, 0.0003], ["Si", 0.3317, 0.1692, 0.0008], ["Si", 0.4959, 0.4961, 0.0007], ["Si", 0.6611, 0.8289, 0.999], ["Si", 0.4988, 0.9966, 0.0002], ["Si", 0.6622, 0.3311, 0.9995], ["Si", 0.8373, 0.6668, 0.0002], ["Si", 0.8293, 0.1639, 0.9988], ["C", 0.1619, 0.6662, 0.013], ["C", 0.3326, 0.0007, 0.0133], ["C", 0.1642, 0.1686, 0.0136], ["C", 0.3302, 0.4998, 0.0137], ["C", 0.4965, 0.8303, 0.0141], ["C", 0.4973, 0.3319, 0.0146], ["C", 0.6667, 0.6646, 0.0134], ["C", 0.8292, 0.9974, 0.0135], ["C", 0.6646, 0.1649, 0.0134], ["C", 0.83, 0.4982, 0.0141], ["C", 0.0005, 0.8356, 0.0136], ["C", 0.9968, 0.3299, 0.0138], ["Si", 0.1657, 0.6669, 0.0556], ["Si", 0.3333, 0.0, 0.0557], ["Si", 0.1662, 0.1675, 0.056], ["Si", 0.3324, 0.4997, 0.0559], ["Si", 0.4995, 0.8327, 0.056], ["Si", 0.4998, 0.3329, 0.0562], ["Si", 0.667, 0.6663, 0.0557], ["Si", 0.8323, 0.9993, 0.0557], ["Si", 0.6665, 0.1664, 0.0556], ["Si", 0.8324, 0.4995, 0.056], ["Si", 0.0002, 0.8337, 0.0559], ["Si", 0.9994, 0.3322, 0.0558], ["C", 0.1667, 0.5, 0.0699], ["C", 0.3333, 0.8333, 0.0699], ["C", 0.1667, 1.0, 0.0699], ["C", 0.3333, 0.3333, 0.0699], ["C", 0.5, 0.6667, 0.0699], ["C", 0.5, 0.1667, 0.0699], ["C", 0.6667, 0.5, 0.0699], ["C", 0.8333, 0.8333, 0.0699], ["C", 0.6667, 1.0, 0.0699], ["C", 0.8333, 0.3333, 0.0699], ["C", 0.0, 0.6667, 0.0699], ["C", 0.0, 0.1667, 0.0699], ["Si", 0.1667, 0.5, 0.112], ["Si", 0.3333, 0.8333, 0.112], ["Si", 0.1667, 1.0, 0.112], ["Si", 0.3333, 0.3333, 0.112], ["Si", 0.5, 0.6667, 0.112], ["Si", 0.5, 0.1667, 0.112], ["Si", 0.6667, 0.5, 0.112], ["Si", 0.8333, 0.8333, 0.112], ["Si", 0.6667, 1.0, 0.112], ["Si", 0.8333, 0.3333, 0.112], ["Si", 0.0, 0.6667, 0.112], ["Si", 0.0, 0.1667, 0.112], ["C", 0.1667, 0.6667, 0.1261], ["C", 0.3333, 0.0, 0.1261], ["C", 0.1667, 0.1667, 0.1261], ["C", 0.3333, 0.5, 0.1261], ["C", 0.5, 0.8333, 0.1261], ["C", 0.5, 0.3333, 0.1261], ["C", 0.6667, 0.6667, 0.1261], ["C", 0.8333, 0.0, 0.1261], ["C", 0.6667, 0.1667, 0.1261], ["C", 0.8333, 0.5, 0.1261], ["C", 0.0, 0.8333, 0.1261], ["C", 0.0, 0.3333, 0.1261], ["Si", 0.1667, 0.6667, 0.1681], ["Si", 0.3333, 0.0, 0.1681], ["Si", 0.1667, 0.1667, 0.1681], ["Si", 0.3333, 0.5, 0.1681], ["Si", 0.5, 0.8333, 0.1681], ["Si", 0.5, 0.3333, 0.1681], ["Si", 0.6667, 0.6667, 0.1681], ["Si", 0.8333, 0.0, 0.1681], ["Si", 0.6667, 0.1667, 0.1681], ["Si", 0.8333, 0.5, 0.1681], ["Si", 0.0, 0.8333, 0.1681], ["Si", 0.0, 0.3333, 0.1681], ["C", 1.0, 0.5, 0.182], ["C", 0.1667, 0.8333, 0.182], ["C", 0.0, 0.0, 0.182], ["C", 0.1667, 0.3333, 0.182], ["C", 0.3333, 0.6667, 0.182], ["C", 0.3333, 0.1667, 0.182], ["C", 0.5, 0.5, 0.182], ["C", 0.6667, 0.8333, 0.182], ["C", 0.5, 1.0, 0.182], ["C", 0.6667, 0.3333, 0.182], ["C", 0.8333, 0.6667, 0.182], ["C", 0.8333, 0.1667, 0.182], ["Si", 1.0, 0.5, 0.2241], ["Si", 0.1667, 0.8333, 0.2241], ["Si", 0.0, 0.0, 0.2241], ["Si", 0.1667, 0.3333, 0.2241], ["Si", 0.3333, 0.6667, 0.2241], ["Si", 0.3333, 0.1667, 0.2241], ["Si", 0.5, 0.5, 0.2241], ["Si", 0.6667, 0.8333, 0.2241], ["Si", 0.5, 1.0, 0.2241], ["Si", 0.6667, 0.3333, 0.2241], ["Si", 0.8333, 0.6667, 0.2241], ["Si", 0.8333, 0.1667, 0.2241], ["C", 0.1667, 0.6667, 0.2381], ["C", 0.3333, 0.0, 0.2381], ["C", 0.1667, 0.1667, 0.2381], ["C", 0.3333, 0.5, 0.2381], ["C", 0.5, 0.8333, 0.2381], ["C", 0.5, 0.3333, 0.2381], ["C", 0.6667, 0.6667, 0.2381], ["C", 0.8333, 0.0, 0.2381], ["C", 0.6667, 0.1667, 0.2381], ["C", 0.8333, 0.5, 0.2381], ["C", 0.0, 0.8333, 0.2381], ["C", 0.0, 0.3333, 0.2381], ["H", 0.1667, 0.6667, 0.2619], ["H", 0.3333, 0.0, 0.2619], ["H", 0.1667, 0.1667, 0.2619], ["H", 0.3333, 0.5, 0.2619], ["H", 0.5, 0.8333, 0.2619], ["H", 0.5, 0.3333, 0.2619], ["H", 0.6667, 0.6667, 0.2619], ["H", 0.8333, 0.0, 0.2619], ["H", 0.6667, 0.1667, 0.2619], ["H", 0.8333, 0.5, 0.2619], ["H", 0.0, 0.8333, 0.2619], ["H", 0.0, 0.3333, 0.2619], ["O", 0.3557, 0.6719, 0.6458], ["O", 0.0351, 0.9007, 0.753], ["N", 0.9925, 0.1296, 0.9065], ["Hf", 0.6607, 0.632, 0.9411], ["La", 0.365, 0.3741, 0.6774], ["Hf", 0.9846, 0.8425, 0.6731], ["La", 0.5434, 0.0449, 0.8731], ["O", 0.3587, 0.4661, 0.7851], ["O", 0.9777, 0.5543, 0.8409], ["O", 0.4493, 0.4982, 0.7277], ["O", 0.668, 0.5401, 0.8204], ["O", 0.1416, 0.3421, 0.8453], ["O", 0.5522, 0.669, 0.9094], ["O", 0.3071, 0.6289, 0.9062], ["O", 0.4422, 0.2108, 0.7055], ["O", 0.0423, 0.6347, 0.918], ["Hf", 0.6645, 0.676, 0.7224], ["Hf", 0.7235, 0.0067, 0.7989], ["O", 0.9827, 0.4752, 0.9647], ["O", 0.319, 0.6627, 0.9633], ["O", 0.2813, 0.6626, 0.7416], ["Hf", 0.9579, 0.2309, 0.8715], ["O", 0.8527, 0.6747, 0.9632], ["Hf", 0.0652, 0.784, 0.839], ["O", 0.0486, 0.4086, 0.8976], ["Hf", 0.3519, 0.0457, 0.6778], ["La", 0.6643, 0.9748, 0.6781], ["O", 0.7394, 0.8358, 0.8164], ["Hf", 0.0042, 0.3104, 0.6722], ["O", 0.8456, 0.3562, 0.7063], ["La", 0.0863, 0.7167, 0.7492], ["O", 0.8526, 0.8565, 0.705], ["O", 0.9036, 0.0364, 0.7709], ["O", 0.4935, 0.4914, 0.9646], ["Hf", 0.4696, 0.8656, 0.7447], ["O", 0.1508, 0.0119, 0.6972], ["La", 0.4736, 0.3077, 0.7517], ["O", 0.1731, 0.4353, 0.7026], ["O", 0.7128, 0.5416, 0.9064], ["La", 0.2225, 0.6699, 0.6812], ["O", 0.6682, 0.0685, 0.7548], ["O", 0.1873, 0.0153, 0.9167], ["Hf", 0.2479, 0.4575, 0.7451], ["O", 0.0032, 0.6818, 0.6984], ["La", 0.712, 0.7062, 0.8719], ["Hf", 0.8974, 0.8408, 0.7879], ["Hf", 0.8496, 0.2641, 0.7439], ["O", 0.6749, 0.8363, 0.6455], ["O", 0.918, 0.1526, 0.7105], ["Hf", 0.1384, 0.5271, 0.9338], ["O", 0.7759, 0.2359, 0.8772], ["O", 0.6545, 0.3276, 0.9638], ["O", 0.4911, 0.0104, 0.6477], ["O", 0.839, 0.8255, 0.919], ["Hf", 0.4732, 0.7901, 0.9301], ["O", 0.676, 0.3451, 0.6472], ["O", 0.6526, 0.9517, 0.9054], ["O", 0.3403, 0.1711, 0.6456], ["O", 0.0533, 0.9545, 0.8186], ["La", 0.1369, 0.2108, 0.8048], ["O", 0.2046, 0.2327, 0.7443], ["O", 0.9994, 0.0148, 0.9631], ["N", 0.997, 0.4854, 0.6518], ["Hf", 0.3799, 0.0473, 0.9363], ["Hf", 0.8173, 0.4858, 0.6758], ["O", 0.8491, 0.6643, 0.6469], ["O", 0.1695, 0.8535, 0.9619], ["O", 0.3609, 0.1801, 0.7968], ["Hf", 0.8222, 0.4932, 0.8098], ["O", 0.6925, 0.5241, 0.7046], ["O", 0.4733, 0.6451, 0.8424], ["O", 0.322, 0.1719, 0.9639], ["Hf", 0.1474, 0.1663, 0.9364], ["Hf", 0.542, 0.6336, 0.8033], ["O", 0.8752, 0.1285, 0.8284], ["O", 0.8337, 0.1629, 0.6463], ["O", 0.5178, 0.5105, 0.6449], ["O", 0.3991, 0.9158, 0.7044], ["O", 0.8253, 0.1515, 0.9623], ["La", 0.7798, 0.3767, 0.9206], ["O", 0.1638, 0.3406, 0.9613], ["O", 0.9814, 0.7903, 0.8771], ["O", 0.3261, 0.9135, 0.7659], ["Hf", 0.3762, 0.0052, 0.8051], ["O", 0.9911, 0.9857, 0.6451], ["N", 0.9594, 0.6878, 0.7941], ["La", 0.235, 0.5862, 0.8587], ["O", 0.3777, 0.8954, 0.9097], ["O", 0.1744, 0.8531, 0.6493], ["Hf", 0.0279, 0.0543, 0.7282], ["O", 0.5309, 0.8059, 0.783], ["O", 0.5784, 0.0626, 0.8162], ["Hf", 0.0186, 0.8028, 0.9244], ["O", 0.5658, 0.7932, 0.716], ["O", 0.4896, 0.9803, 0.9635], ["O", 0.0444, 0.3649, 0.7634], ["N", 0.6514, 0.8193, 0.9608], ["O", 0.5201, 0.1869, 0.9082], ["N", 0.1595, 0.3186, 0.6478], ["Hf", 0.8123, 0.9964, 0.9339], ["O", 0.704, 0.6805, 0.765], ["O", 0.7772, 0.37, 0.7724], ["N", 0.278, 0.8611, 0.8384]]}, "definitions": "The barrier for holes is the channel's valence edge less the insulator's, and that for electrons is the insulator's conduction edge less the channel's. By our own rule, the glass's valence edge passes over one filled level for every 20 anions, which in oxides usually puts it 0.2 to 0.7 eV under the highest, and with nitrogen can put it further. Its conduction edge passes over up to as many empty levels that are spread over fewer than ten atoms.", "run_times": ["r²SCAN and HSE06 on the channel's crystal (8 atoms): 8 s on 16 vCPUs (Intel Xeon).", "melt, quench and vibrations of the glass with PET-MAD, 6 runs (94 atoms): 1,290 to 2,328 s each on 4 vCPUs (AMD EPYC, Intel Xeon).", "r²SCAN relaxation of the glass in the DFT code, 6 runs (94 atoms): 141 to 1,200 s each on 16 vCPUs (AMD EPYC, Intel Xeon).", "levels of the glass in the DFT code, once with HSE06 and twice with dielectric-dependent PBE0, 6 runs (94 atoms): 397 to 1,052 s each on 16 vCPUs (AMD EPYC, Intel Xeon).", "melt and quench of the insulator on the channel with PET-MAD, 10 runs (271 atoms): 1,220 to 4,034 s each on 16 vCPUs (AMD EPYC).", "r²SCAN relaxation of the stack in the DFT code, 10 runs (367 atoms): 271 to 783 s each on 16 vCPUs (AMD EPYC, Intel Xeon)."]}